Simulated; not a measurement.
{"formula": "Na3Sc2ZrO6", "space_group": "C2/m", "property": "relaxed structure and formation energy", "method": {"name": "r²SCAN", "program": "dft", "known_error": "On oxides and halides in our tests, it missed measured formation enthalpies by 0.07 eV per atom and volumes by 1% on average. Its competing phases and elements may have used any of our builds. Put on one zero, their energies agreed within 0.13 meV per atom in nine of ten, but about one magnetic run in fifty ended in another state."}, "notes": ["A learned potential took the relaxation's first steps, and DFT finished it. No distortion of lower symmetry was looked for, except any that an order of spins or orbitals brings, so the crystal may be unstable against one.", "The hull is built from a list of measured and predicted phases of these elements, in the same method. Most of those were relaxed by a learned potential and then loosely by DFT, which in a few left the potential's cell as it was.", "In our tests the cohesive energies of 22 transition metals missed by 0.4 eV per atom on average, and a compound carries its elements' errors in proportion.", "The states at the Fermi level are averaged over about 0.1 eV.", "A label such as Na1 counts that element's sites, in the structure's order.", "The formation energy is relative to bcc Na, hcp Sc (ferromagnetic in r²SCAN, unlike the real metal; the moments lower that metal by about 40 meV per Sc atom), ω-Zr (lower in r²SCAN than its usual form) and O₂ molecules.", "Our list of phases has no other structure of this formula, so none was compared."], "values": {"formation_energy_eV_per_atom": -2.947, "energy_above_hull_meV_per_atom": 73, "cohesive_energy_eV_per_atom": 5.78, "band_gap_eV": 0.0, "states_at_fermi_level_per_eV_per_atom": 0.33, "unenhanced_sommerfeld_coefficient_mJ_per_K2_per_mol_of_atoms": 0.79, "density_g_per_cm3": 4.04, "volume_Å3_per_atom": 11.86, "magnetic_order": "none", "dimensions_of_bonding": 3, "is_polar": false, "nearest_neighbours_Å": {"Zr–O": 2.15, "Sc–O": 2.16, "Na–O": 2.41}, "neighbours": {"Na1": "6 O (4 at 2.41 and 2 at 2.42 Å) [NaO₆ octahedron, angles 82 to 98°]", "Na2": "6 O (4 at 2.41 and 2 at 2.43 Å) [NaO₆ octahedron, angles 81 to 99°]", "Sc": "6 O (4 at 2.16 and 2 at 2.17 Å) [ScO₆ octahedron, angles 85 to 94°]", "Zr": "6 O at 2.15 Å [ZrO₆ octahedron, angles 86 to 94°]", "O1": "1 Zr at 2.15 Å, 2 Sc at 2.16 Å and 3 Na (1 at 2.42 and 2 at 2.43 Å)", "O2": "1 Zr at 2.15 Å, 2 Sc at 2.16 and 2.17 Å and 3 Na at 2.41 Å"}, "shortest_distances_of_other_pairs_Å": {"Na–Na": 3.15, "Sc–Sc": 3.17, "Sc–Zr": 3.17, "Na–Sc": 3.27, "Na–Zr": 3.29}, "lowest_mixture_of_other_formulas": [{"formula": "NaScO2", "space_group": "R-3m", "share_of_atoms": 0.667, "formation_energy_eV_per_atom": -3.114, "structure_is_from": "the Materials Project"}, {"formula": "Na2ZrO3", "space_group": "C2/c", "share_of_atoms": 0.25, "formation_energy_eV_per_atom": -2.808, "structure_is_from": "the Materials Project"}, {"formula": "ZrO", "space_group": "P-62m", "share_of_atoms": 0.083, "formation_energy_eV_per_atom": -2.905, "structure_is_by_analogy": true}], "energy_above_that_mixture_meV_per_atom": 73}, "structure": {"cell": {"a": 5.487, "b": 9.504, "c": 5.755, "beta": 108.51}, "sites": [["Na", "2a", 0, 0, 0], ["Na", "4g", 0, 0.3309, 0], ["Sc", "4h", 0, 0.1665, 0.5], ["Zr", "2d", 0, 0.5, 0.5], ["O", "4i", 0.2384, 0, 0.7111], ["O", "8j", 0.2362, 0.334, 0.7109]], "relaxed_in": "r²SCAN", "before_relaxation": {"source": "a calculated one from the Alexandria database", "space_group": "C2/m", "cell": {"a": 5.537, "b": 9.59, "c": 5.845, "beta": 108.39}, "sites": [["Na", "2a", 0, 0, 0], ["Na", "4g", 0, 0.3311, 0], ["Sc", "4h", 0, 0.1665, 0.5], ["Zr", "2d", 0, 0.5, 0.5], ["O", "4i", 0.2369, 0, 0.7102], ["O", "8j", 0.2365, 0.3334, 0.7099]]}}, "notes_on_the_results": {"notes": ["Through its 6 O, each Na shares edges with 6 Na, 4 Sc and 2 Zr, and corners with 4 Sc and 2 Zr. Through its 6 O, Sc shares edges with 6 Na, 3 Sc and 3 Zr, and corners with 6 Na. Through its 6 O, Zr shares edges with 6 Na and 6 Sc, and corners with 6 Na.", "No lower state came from starting with parallel spins.", "Its Fermi level lies about 0.4 eV above a gap of about 4.5 eV, with 1 electron between them for every 12 atoms."]}, "run_times": {"relaxation_and_ground_state": ["The learned potential PET-MAD, first guess at the structure, which DFT may not use (12 atoms): 12 s on 4 vCPUs (Intel Xeon).", "r²SCAN single point, 4 runs (12 atoms): from 12 s (135 k-points, light settings) to 25 s (135 k-points, spin-polarised, light settings) on 4 vCPUs (Intel Xeon), summing to 73 s.", "r²SCAN single point (12 atoms, 648 k-points): 15 s on 16 vCPUs (Intel Xeon).", "r²SCAN relaxation (12 atoms, 294 k-points, 5 steps): 7 s on 16 vCPUs (AMD EPYC).", "r²SCAN single point with band energies (12 atoms, 288 k-points, bands at 454 k-points): 8 s on 16 vCPUs (AMD EPYC).", "Together these used 14 vCPU-minutes."]}}